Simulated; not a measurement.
{"material": "amorphous Al₀.₈Si₀.₂O₁.₆ on Si", "family": "amorphous insulators on silicon, germanium and other cubic channels", "design": {"channel": "Si", "host": "Al", "guest": "Si", "share": 0.2, "nitrogen": 0}, "what": "one periodic stack of amorphous Al₀.₈Si₀.₂O₁.₆ and Si(001), with two interfaces", "formula": "Al40O96Si98", "method": "A stack is periodic, with two abrupt interfaces on Si(001), and has no native oxide, interlayer, hydrogen or fixed charge. The insulator has just enough extra anions to take the electrons of the faces' cut bonds. The insulator was melted and quenched between the faces by the learned potential PET-MAD, with every mass set to 25 u, under restraints that keep the channel whole, its back bonds free of anions, the anions apart and the film unpolarised. Then r²SCAN relaxed it for up to about eight steps at one k-point, with the channel's inner planes held, and lined up the two sides by the potentials at their atoms. The insulator's edges are medians over 6 cells of the glass alone, which PET-MAD quenched and r²SCAN relaxed. They are from PBE0 with 1/ε∞ of exact exchange, in one snapshot of PET-MAD's zero-point and 300 K vibrations. The channel's edges are HSE06's at r²SCAN's lattice, with the valence edge raised as spin–orbit coupling raises r²SCAN's. The code is our DFT code, but for the channel's lattice and spin–orbit shift and the glass's ε∞, which are VASP's.", "check_against_measurements": {"summary": "This method failed its check, against internal photoemission from one group on 12 channels and photoemission from seven groups on silicon. Between channels, a change in the insulator's conduction edge over the channel's valence edge was 0.68 eV off (root mean square), where 0.5 was allowed and predicting no change gives 0.70. A change of insulator was 0.69 eV off for electrons, against 0.64, and 0.87 for holes, against 0.92. Without silica, both were about twice as far off as predicting no change. Against internal photoemission, the conduction edges of insulators other than silica lay 0.5 eV too low on silicon, on average, and 0.5 eV too high on germanium. Barriers for holes were 0.7 eV too high on average, and Al₂O₃'s and HfO₂'s on silicon 0.9 to 2.3 eV too high. Nine of the alloy channels weren't compared, SiGe among them. The channel's gap, which the barrier for electrons subtracts, is unchecked, as are the density, the permittivity and the bonds.", "properties": {}}, "caveats": ["The potential feels no long-range field, and it sets where the ions near the interface end up, and so the interface's dipole. Melting eight pairs again in r²SCAN moved their mean barriers by up to 0.7 eV, and the standard errors leave that out.", "A stack has a gap if r²SCAN gives it over 0.3 eV at its one k-point. The others are averaged in, and the mean is unsound if they are the majority.", "By our own rule, a cell is partly crystallised if its cations' strongest Bragg peak is over half a perfect crystal's. Glassy ones have 0.15 to 0.4 of it, and some lie between.", "The hybrid's gaps of these glasses can miss those of real films by about 2 eV either way. Silica's is 9.9 eV against a measured 8.9 (Afanas'ev and Stesmans, 2000)."], "why_null": "On silicon, melts by this potential put the conduction edges of Al₂O₃, AlN and ZrO₂ 0.9 to 1.7 eV below those from internal photoemission, so such melts' barriers are left null where the cations are mostly Al or mostly Zr.", "against_photoemission": "This very pair wasn't compared. In the check's Al₂O₃ on Si, the insulator's conduction edge over the channel's valence edge is 1.37 eV below the median of 4 series of measurements (whose values span 0.6 eV), and the barrier for holes is 1.87 eV above the median of 6 series of measurements (whose values span 1.0 eV). This design may miss by another amount.", "this_stack": {"electron_barrier_ev": null, "hole_barrier_ev": null, "r2scan_gap_at_one_k_point_ev": 0.82}, "mean_of_all_stacks": {"electron_barrier_ev": null, "hole_barrier_ev": null, "percent_with_a_gap": 90.0}, "partly_crystallised": false, "strongest_bragg_peak_of_the_cations": 0.209, "mean_atom_of_the_channel_faces": {"bonds_to_insulator_anions": 2.0, "bonds_to_insulator_cations": 0.0, "bonds_along_the_face": 0.0, "share_with_under_four_bonds": 0.0}, "largest_force_left_ev_angstrom": 0.023, "quench_ps": 14.1, "structure_from_learned_potential": {"lattice_angstrom": [[10.88, 0.0, 0.0], [0.0, 10.88, 0.0], [0.0, 0.0, 32.064]], "sites_fractional": [["Si", 0.0492, 0.0163, 0.4306], ["Si", 0.2407, 0.2395, 0.4256], ["Si", 0.0265, 0.5109, 0.4263], ["Si", 0.2361, 0.7148, 0.4226], ["Si", 0.503, 0.0119, 0.4263], ["Si", 0.7125, 0.2221, 0.434], ["Si", 0.5299, 0.519, 0.419], ["Si", 0.7232, 0.7294, 0.4161], ["Si", 0.1271, 0.3729, 0.382], ["Si", 0.3744, 0.1261, 0.3822], ["Si", 0.1343, 0.872, 0.3832], ["Si", 0.3755, 0.615, 0.3793], ["Si", 0.6349, 0.3677, 0.383], ["Si", 0.8773, 0.119, 0.3929], ["Si", 0.6118, 0.8757, 0.38], ["Si", 0.8798, 0.6186, 0.383], ["Si", 0.9935, 0.2455, 0.3431], ["Si", 0.252, 0.9996, 0.3394], ["Si", 0.0005, 0.7516, 0.3407], ["Si", 0.2483, 0.4942, 0.3381], ["Si", 0.5012, 0.2504, 0.3401], ["Si", 0.7522, 0.0016, 0.3427], ["Si", 0.4939, 0.7482, 0.338], ["Si", 0.7547, 0.4964, 0.3398], ["Si", 0.125, 0.125, 0.2969], ["Si", 0.375, 0.375, 0.2969], ["Si", 0.125, 0.625, 0.2969], ["Si", 0.375, 0.875, 0.2969], ["Si", 0.625, 0.125, 0.2969], ["Si", 0.875, 0.375, 0.2969], ["Si", 0.625, 0.625, 0.2969], ["Si", 0.875, 0.875, 0.2969], ["Si", 0.0, 0.0, 0.2545], ["Si", 0.25, 0.25, 0.2545], ["Si", 0.0, 0.5, 0.2545], ["Si", 0.25, 0.75, 0.2545], ["Si", 0.5, 0.0, 0.2545], ["Si", 0.75, 0.25, 0.2545], ["Si", 0.5, 0.5, 0.2545], ["Si", 0.75, 0.75, 0.2545], ["Si", 0.125, 0.375, 0.2121], ["Si", 0.375, 0.125, 0.2121], ["Si", 0.125, 0.875, 0.2121], ["Si", 0.375, 0.625, 0.2121], ["Si", 0.625, 0.375, 0.2121], ["Si", 0.875, 0.125, 0.2121], ["Si", 0.625, 0.875, 0.2121], ["Si", 0.875, 0.625, 0.2121], ["Si", 0.0, 0.25, 0.1697], ["Si", 0.25, 0.0, 0.1697], ["Si", 0.0, 0.75, 0.1697], ["Si", 0.25, 0.5, 0.1697], ["Si", 0.5, 0.25, 0.1697], ["Si", 0.75, 0.0, 0.1697], ["Si", 0.5, 0.75, 0.1697], ["Si", 0.75, 0.5, 0.1697], ["Si", 0.125, 0.125, 0.1272], ["Si", 0.375, 0.375, 0.1272], ["Si", 0.125, 0.625, 0.1272], ["Si", 0.375, 0.875, 0.1272], ["Si", 0.625, 0.125, 0.1272], ["Si", 0.875, 0.375, 0.1272], ["Si", 0.625, 0.625, 0.1272], ["Si", 0.875, 0.875, 0.1272], ["Si", 0.9982, 0.0035, 0.0829], ["Si", 0.245, 0.2536, 0.0837], ["Si", 0.9962, 0.5067, 0.086], ["Si", 0.2543, 0.7494, 0.084], ["Si", 0.4971, 0.9997, 0.0846], ["Si", 0.7478, 0.2538, 0.0845], ["Si", 0.4953, 0.508, 0.0828], ["Si", 0.7453, 0.7563, 0.083], ["Si", 0.1219, 0.3893, 0.0429], ["Si", 0.3669, 0.1206, 0.0429], ["Si", 0.1343, 0.8804, 0.0431], ["Si", 0.3765, 0.6335, 0.0357], ["Si", 0.628, 0.3884, 0.0425], ["Si", 0.87, 0.1302, 0.0401], ["Si", 0.6209, 0.8823, 0.0386], ["Si", 0.8779, 0.6355, 0.0426], ["Si", 0.9786, 0.2815, 0.0024], ["Si", 0.2722, 0.9747, 0.9949], ["Si", 0.018, 0.7517, 0.0015], ["Si", 0.2131, 0.5387, 0.9969], ["Si", 0.5045, 0.2455, 0.0079], ["Si", 0.7103, 0.0422, 0.9971], ["Si", 0.4902, 0.7766, 0.9904], ["Si", 0.7791, 0.4917, 0.9995], ["O", 0.4389, 0.5601, 0.8345], ["O", 0.7934, 0.0675, 0.7347], ["O", 0.9431, 0.2392, 0.5267], ["O", 0.0422, 0.7754, 0.577], ["O", 0.4878, 0.3021, 0.5256], ["O", 0.805, 0.9996, 0.503], ["Al", 0.8903, 0.8132, 0.6994], ["Al", 0.7885, 0.1059, 0.6102], ["Al", 0.9026, 0.3263, 0.8074], ["O", 0.5656, 0.9159, 0.8762], ["O", 0.8879, 0.9415, 0.8163], ["O", 0.3554, 0.4317, 0.6051], ["O", 0.9732, 0.5459, 0.5443], ["Al", 0.8998, 0.0348, 0.7717], ["O", 0.9429, 0.7207, 0.8011], ["O", 0.965, 0.8348, 0.9632], ["O", 0.9376, 0.1703, 0.6118], ["Al", 0.8864, 0.7996, 0.8503], ["O", 0.6248, 0.5259, 0.8837], ["Al", 0.6406, 0.3009, 0.5406], ["O", 0.0925, 0.6928, 0.7421], ["O", 0.9688, 0.8962, 0.7417], ["Al", 0.6651, 0.2234, 0.8227], ["O", 0.8275, 0.9463, 0.6014], ["O", 0.1981, 0.0192, 0.9532], ["Al", 0.4496, 0.3037, 0.7818], ["O", 0.1076, 0.4841, 0.7078], ["O", 0.42, 0.3722, 0.8901], ["Si", 0.7859, 0.8555, 0.501], ["O", 0.0244, 0.2826, 0.6762], ["Si", 0.5718, 0.7757, 0.5631], ["O", 0.3285, 0.2967, 0.8153], ["O", 0.154, 0.8737, 0.7978], ["O", 0.0449, 0.2309, 0.9614], ["O", 0.4487, 0.9263, 0.8021], ["O", 0.4208, 0.0977, 0.8631], ["Al", 0.1823, 0.7992, 0.8529], ["O", 0.9352, 0.1621, 0.8094], ["Al", 0.0631, 0.8942, 0.5254], ["O", 0.265, 0.5019, 0.766], ["Si", 0.9366, 0.6814, 0.5573], ["O", 0.3276, 0.0525, 0.7553], ["Al", 0.6733, 0.6475, 0.9207], ["O", 0.0385, 0.0109, 0.5623], ["Al", 0.2794, 0.5478, 0.6366], ["O", 0.9135, 0.4961, 0.6574], ["Si", 0.4014, 0.3816, 0.4945], ["O", 0.7063, 0.1044, 0.6568], ["O", 0.2093, 0.1114, 0.6851], ["Si", 0.0457, 0.7993, 0.7728], ["Si", 0.0399, 0.4241, 0.6687], ["Al", 0.8124, 0.1498, 0.5175], ["O", 0.3067, 0.6551, 0.5955], ["O", 0.141, 0.1342, 0.4397], ["O", 0.0424, 0.9457, 0.4745], ["O", 0.9782, 0.451, 0.7794], ["O", 0.725, 0.2564, 0.4862], ["Al", 0.3238, 0.3554, 0.9354], ["O", 0.1928, 0.6506, 0.8373], ["O", 0.7171, 0.1679, 0.5628], ["Al", 0.6779, 0.4368, 0.7644], ["Al", 0.8934, 0.5902, 0.77], ["O", 0.7467, 0.8797, 0.6846], ["O", 0.3143, 0.8764, 0.8668], ["Al", 0.9765, 0.9123, 0.9175], ["O", 0.7304, 0.007, 0.9488], ["O", 0.6261, 0.6265, 0.4341], ["Al", 0.126, 0.1415, 0.9283], ["O", 0.0369, 0.8188, 0.8761], ["O", 0.7028, 0.6012, 0.649], ["Al", 0.1237, 0.4132, 0.7564], ["Al", 0.9875, 0.9077, 0.6094], ["O", 0.5492, 0.1721, 0.787], ["Al", 0.3122, 0.6068, 0.807], ["Al", 0.8944, 0.0662, 0.8547], ["Al", 0.0051, 0.4005, 0.5202], ["O", 0.8569, 0.396, 0.8538], ["O", 0.6937, 0.4211, 0.5701], ["O", 0.6121, 0.8223, 0.6078], ["Al", 0.6967, 0.5597, 0.5943], ["O", 0.4899, 0.4489, 0.4612], ["O", 0.853, 0.6578, 0.7187], ["Al", 0.0428, 0.1783, 0.568], ["O", 0.3137, 0.7519, 0.4631], ["Al", 0.2918, 0.8152, 0.5806], ["Al", 0.0728, 0.1508, 0.6505], ["Al", 0.2136, 0.3466, 0.5941], ["Al", 0.7632, 0.8148, 0.6278], ["O", 0.2372, 0.2409, 0.9054], ["Al", 0.3037, 0.8899, 0.768], ["O", 0.1414, 0.4583, 0.6306], ["O", 0.5743, 0.358, 0.831], ["O", 0.2247, 0.8664, 0.532], ["O", 0.1692, 0.1972, 0.6071], ["O", 0.3672, 0.2953, 0.7292], ["Si", 0.5065, 0.4593, 0.8612], ["O", 0.3418, 0.4922, 0.5217], ["O", 0.4411, 0.9679, 0.4698], ["O", 0.7515, 0.5533, 0.7961], ["O", 0.1293, 0.3377, 0.5486], ["O", 0.7328, 0.1205, 0.8601], ["O", 0.7795, 0.8099, 0.454], ["Si", 0.6988, 0.0218, 0.6982], ["O", 0.3809, 0.8781, 0.979], ["O", 0.7484, 0.5599, 0.9563], ["Al", 0.7689, 0.5276, 0.8525], ["O", 0.1129, 0.6456, 0.9839], ["O", 0.9127, 0.7849, 0.5186], ["Si", 0.7984, 0.5504, 0.6835], ["O", 0.0123, 0.0645, 0.8958], ["O", 0.8742, 0.3807, 0.9875], ["O", 0.562, 0.7312, 0.9476], ["O", 0.7438, 0.4547, 0.7159], ["O", 0.9223, 0.7832, 0.6477], ["O", 0.2492, 0.4819, 0.952], ["O", 0.5167, 0.4418, 0.7564], ["O", 0.3294, 0.5766, 0.6889], ["O", 0.9886, 0.4362, 0.4678], ["Al", 0.3768, 0.4582, 0.7272], ["O", 0.8069, 0.6793, 0.5833], ["Si", 0.4363, 0.9523, 0.8545], ["Al", 0.3565, 0.8623, 0.4979], ["O", 0.7545, 0.3025, 0.7842], ["O", 0.5528, 0.6214, 0.5697], ["Al", 0.4031, 0.5465, 0.567], ["O", 0.3017, 0.3011, 0.468], ["O", 0.3401, 0.725, 0.7683], ["O", 0.833, 0.9171, 0.8875], ["O", 0.0581, 0.9824, 0.652], ["O", 0.2511, 0.8522, 0.7121], ["O", 0.5648, 0.0055, 0.7189], ["Al", 0.2479, 0.1804, 0.7325], ["Al", 0.3441, 0.235, 0.8635], ["O", 0.608, 0.15, 0.9905], ["O", 0.792, 0.6784, 0.8746], ["O", 0.6649, 0.8058, 0.5254], ["O", 0.4352, 0.8197, 0.5475], ["Al", 0.6887, 0.9931, 0.8973], ["O", 0.1304, 0.2564, 0.7577], ["O", 0.1255, 0.6209, 0.4373], ["Al", 0.4898, 0.0412, 0.764], ["Al", 0.2156, 0.9539, 0.6694], ["Al", 0.2474, 0.6879, 0.7241], ["O", 0.6094, 0.1139, 0.4368], ["O", 0.2804, 0.8951, 0.6252], ["O", 0.426, 0.3001, 0.9701]]}, "structure_after_r2scan": {"lattice_angstrom": [[10.88, 0.0, 0.0], [0.0, 10.88, 0.0], [0.0, 0.0, 32.064]], "sites_fractional": [["Si", 0.0484, 0.0173, 0.429], ["Si", 0.2412, 0.2369, 0.4248], ["Si", 0.0273, 0.5111, 0.4256], ["Si", 0.2363, 0.7132, 0.4224], ["Si", 0.5047, 0.0113, 0.4264], ["Si", 0.7125, 0.2211, 0.4325], ["Si", 0.5302, 0.5182, 0.4187], ["Si", 0.7243, 0.7259, 0.4159], ["Si", 0.129, 0.3731, 0.3821], ["Si", 0.3755, 0.1243, 0.3824], ["Si", 0.1348, 0.8716, 0.3832], ["Si", 0.3759, 0.6148, 0.3793], ["Si", 0.6347, 0.3679, 0.3824], ["Si", 0.8779, 0.1196, 0.3926], ["Si", 0.6144, 0.8751, 0.3809], ["Si", 0.8803, 0.6174, 0.3828], ["Si", 0.995, 0.2463, 0.3427], ["Si", 0.252, 0.999, 0.3392], ["Si", 0.0009, 0.7511, 0.3405], ["Si", 0.249, 0.4946, 0.3377], ["Si", 0.5007, 0.2498, 0.3398], ["Si", 0.752, 0.0017, 0.3424], ["Si", 0.4951, 0.7488, 0.3382], ["Si", 0.7549, 0.4967, 0.3392], ["Si", 0.125, 0.125, 0.2969], ["Si", 0.375, 0.375, 0.2969], ["Si", 0.125, 0.625, 0.2969], ["Si", 0.375, 0.875, 0.2969], ["Si", 0.625, 0.125, 0.2969], ["Si", 0.875, 0.375, 0.2969], ["Si", 0.625, 0.625, 0.2969], ["Si", 0.875, 0.875, 0.2969], ["Si", 0.0, 0.0, 0.2545], ["Si", 0.25, 0.25, 0.2545], ["Si", 0.0, 0.5, 0.2545], ["Si", 0.25, 0.75, 0.2545], ["Si", 0.5, 0.0, 0.2545], ["Si", 0.75, 0.25, 0.2545], ["Si", 0.5, 0.5, 0.2545], ["Si", 0.75, 0.75, 0.2545], ["Si", 0.125, 0.375, 0.2121], ["Si", 0.375, 0.125, 0.2121], ["Si", 0.125, 0.875, 0.2121], ["Si", 0.375, 0.625, 0.2121], ["Si", 0.625, 0.375, 0.2121], ["Si", 0.875, 0.125, 0.2121], ["Si", 0.625, 0.875, 0.2121], ["Si", 0.875, 0.625, 0.2121], ["Si", 0.0, 0.25, 0.1697], ["Si", 0.25, 0.0, 0.1697], ["Si", 0.0, 0.75, 0.1697], ["Si", 0.25, 0.5, 0.1697], ["Si", 0.5, 0.25, 0.1697], ["Si", 0.75, 0.0, 0.1697], ["Si", 0.5, 0.75, 0.1697], ["Si", 0.75, 0.5, 0.1697], ["Si", 0.125, 0.125, 0.1272], ["Si", 0.375, 0.375, 0.1272], ["Si", 0.125, 0.625, 0.1272], ["Si", 0.375, 0.875, 0.1272], ["Si", 0.625, 0.125, 0.1272], ["Si", 0.875, 0.375, 0.1272], ["Si", 0.625, 0.625, 0.1272], ["Si", 0.875, 0.875, 0.1272], ["Si", 0.9977, 0.0033, 0.0834], ["Si", 0.2454, 0.2525, 0.0841], ["Si", 0.9963, 0.5058, 0.0861], ["Si", 0.2539, 0.749, 0.0844], ["Si", 0.4967, 0.9989, 0.0846], ["Si", 0.7472, 0.2529, 0.0844], ["Si", 0.4957, 0.5066, 0.0831], ["Si", 0.7454, 0.7551, 0.0833], ["Si", 0.1211, 0.3856, 0.0432], ["Si", 0.3646, 0.1184, 0.0429], ["Si", 0.1308, 0.878, 0.0437], ["Si", 0.375, 0.6308, 0.0364], ["Si", 0.6242, 0.3848, 0.0422], ["Si", 0.8693, 0.1273, 0.04], ["Si", 0.6199, 0.8792, 0.0388], ["Si", 0.8747, 0.6323, 0.0426], ["Si", 0.9763, 0.28, 0.0032], ["Si", 0.2686, 0.9713, 0.9963], ["Si", 0.0167, 0.7462, 0.0026], ["Si", 0.2128, 0.5346, 0.9985], ["Si", 0.5032, 0.2399, 0.0075], ["Si", 0.7096, 0.0377, 0.9982], ["Si", 0.4857, 0.7744, 0.9919], ["Si", 0.7754, 0.4875, 0.0003], ["O", 0.4337, 0.5509, 0.8332], ["O", 0.791, 0.0612, 0.7343], ["O", 0.9457, 0.2336, 0.5253], ["O", 0.0465, 0.7669, 0.5792], ["O", 0.4903, 0.2983, 0.5248], ["O", 0.8037, 0.9945, 0.5034], ["Al", 0.8846, 0.8054, 0.6991], ["Al", 0.7901, 0.1042, 0.6086], ["Al", 0.8957, 0.3192, 0.808], ["O", 0.559, 0.913, 0.8761], ["O", 0.8845, 0.9347, 0.8161], ["O", 0.3581, 0.4262, 0.6051], ["O", 0.9751, 0.5414, 0.5447], ["Al", 0.8961, 0.0289, 0.7718], ["O", 0.9351, 0.7133, 0.8016], ["O", 0.9619, 0.8267, 0.9635], ["O", 0.9404, 0.1667, 0.6105], ["Al", 0.8798, 0.7924, 0.8509], ["O", 0.6175, 0.5192, 0.8833], ["Al", 0.6448, 0.2984, 0.5374], ["O", 0.0842, 0.6812, 0.7443], ["O", 0.9627, 0.8872, 0.7417], ["Al", 0.6574, 0.2142, 0.8228], ["O", 0.8296, 0.9444, 0.6008], ["O", 0.192, 0.0149, 0.9546], ["Al", 0.4448, 0.2965, 0.7828], ["O", 0.104, 0.4773, 0.7076], ["O", 0.4106, 0.3673, 0.8897], ["Si", 0.788, 0.8503, 0.501], ["O", 0.0278, 0.2748, 0.6754], ["Si", 0.5717, 0.7711, 0.5627], ["O", 0.3207, 0.2904, 0.815], ["O", 0.1479, 0.8655, 0.7978], ["O", 0.041, 0.23, 0.9616], ["O", 0.4429, 0.9181, 0.8016], ["O", 0.4095, 0.0911, 0.8615], ["Al", 0.1759, 0.7905, 0.8538], ["O", 0.9301, 0.1555, 0.8097], ["Al", 0.0648, 0.8948, 0.5229], ["O", 0.26, 0.4953, 0.7649], ["Si", 0.9406, 0.677, 0.5581], ["O", 0.3224, 0.0414, 0.7542], ["Al", 0.664, 0.6402, 0.9218], ["O", 0.0411, 0.0058, 0.5619], ["Al", 0.2806, 0.5421, 0.6357], ["O", 0.9141, 0.4877, 0.6566], ["Si", 0.4031, 0.3771, 0.4934], ["O", 0.7082, 0.0997, 0.6559], ["O", 0.2098, 0.1017, 0.684], ["Si", 0.0382, 0.7918, 0.7735], ["Si", 0.0408, 0.4165, 0.6676], ["Al", 0.8141, 0.1459, 0.5155], ["O", 0.3075, 0.6483, 0.5948], ["O", 0.1405, 0.1339, 0.4403], ["O", 0.0393, 0.9463, 0.4732], ["O", 0.9749, 0.4416, 0.7795], ["O", 0.7282, 0.2564, 0.4854], ["Al", 0.3187, 0.3482, 0.9363], ["O", 0.1866, 0.6429, 0.8372], ["O", 0.7203, 0.1665, 0.5617], ["Al", 0.6755, 0.4284, 0.7635], ["Al", 0.8911, 0.5819, 0.7696], ["O", 0.7429, 0.8745, 0.6841], ["O", 0.3091, 0.8672, 0.8662], ["Al", 0.9699, 0.9061, 0.9184], ["O", 0.7306, 1.0, 0.9494], ["O", 0.6254, 0.6258, 0.4349], ["Al", 0.1196, 0.1361, 0.9294], ["O", 0.0303, 0.8126, 0.8764], ["O", 0.7001, 0.5851, 0.6481], ["Al", 0.1192, 0.4027, 0.7557], ["Al", 0.9893, 0.9032, 0.6079], ["O", 0.5423, 0.1633, 0.7867], ["Al", 0.3058, 0.5988, 0.807], ["Al", 0.8889, 0.0584, 0.8552], ["Al", 0.0056, 0.3967, 0.519], ["O", 0.8498, 0.3903, 0.8538], ["O", 0.699, 0.4185, 0.5671], ["O", 0.6127, 0.8181, 0.6075], ["Al", 0.6997, 0.5539, 0.5929], ["O", 0.491, 0.4478, 0.4612], ["O", 0.8494, 0.6494, 0.7179], ["Al", 0.0454, 0.1748, 0.5664], ["O", 0.3148, 0.7471, 0.4634], ["Al", 0.2882, 0.8078, 0.5794], ["Al", 0.0754, 0.1443, 0.6486], ["Al", 0.2175, 0.3407, 0.5928], ["Al", 0.764, 0.8147, 0.6263], ["O", 0.2307, 0.2347, 0.9058], ["Al", 0.2968, 0.8798, 0.7674], ["O", 0.1439, 0.4509, 0.6303], ["O", 0.5647, 0.3475, 0.8311], ["O", 0.2245, 0.8629, 0.531], ["O", 0.173, 0.1916, 0.6059], ["O", 0.3626, 0.2874, 0.7296], ["Si", 0.4997, 0.4515, 0.8611], ["O", 0.3412, 0.4844, 0.5219], ["O", 0.4432, 0.9654, 0.4702], ["O", 0.7482, 0.5447, 0.7956], ["O", 0.1277, 0.3337, 0.5487], ["O", 0.7268, 0.1135, 0.8601], ["O", 0.7856, 0.7993, 0.4549], ["Si", 0.6973, 0.0173, 0.6973], ["O", 0.3776, 0.8763, 0.9795], ["O", 0.74, 0.5516, 0.9565], ["Al", 0.7628, 0.5221, 0.8528], ["O", 0.113, 0.6415, 0.9851], ["O", 0.9165, 0.7852, 0.5207], ["Si", 0.7976, 0.5397, 0.6826], ["O", 0.0053, 0.0586, 0.8966], ["O", 0.8723, 0.3789, 0.9879], ["O", 0.5546, 0.7264, 0.9485], ["O", 0.7464, 0.4446, 0.716], ["O", 0.9191, 0.7797, 0.6476], ["O", 0.2507, 0.4774, 0.9536], ["O", 0.5141, 0.4328, 0.7558], ["O", 0.3264, 0.5676, 0.6889], ["O", 0.9884, 0.4361, 0.4673], ["Al", 0.374, 0.4494, 0.7269], ["O", 0.8091, 0.6754, 0.5837], ["Si", 0.4295, 0.9458, 0.854], ["Al", 0.3579, 0.8588, 0.4971], ["O", 0.7477, 0.2944, 0.7848], ["O", 0.5537, 0.6171, 0.57], ["Al", 0.4054, 0.5401, 0.5662], ["O", 0.3025, 0.296, 0.4679], ["O", 0.3332, 0.716, 0.7683], ["O", 0.8272, 0.9117, 0.8872], ["O", 0.0567, 0.9773, 0.651], ["O", 0.2406, 0.8398, 0.7119], ["O", 0.563, 0.0023, 0.7182], ["Al", 0.2449, 0.1708, 0.7314], ["Al", 0.3349, 0.2298, 0.8637], ["O", 0.6086, 0.146, 0.9904], ["O", 0.7843, 0.6726, 0.8747], ["O", 0.6672, 0.7996, 0.5257], ["O", 0.4347, 0.8146, 0.5475], ["Al", 0.683, 0.9868, 0.8986], ["O", 0.1266, 0.2459, 0.7564], ["O", 0.1248, 0.6213, 0.4383], ["Al", 0.4846, 0.0322, 0.7631], ["Al", 0.2121, 0.9437, 0.6688], ["Al", 0.238, 0.6745, 0.7249], ["O", 0.6087, 0.1147, 0.4387], ["O", 0.2767, 0.8848, 0.6247], ["O", 0.4266, 0.2891, 0.968]]}, "definitions": "The barrier for holes is the channel's valence edge less the insulator's, and that for electrons is the insulator's conduction edge less the channel's. By our own rule, the glass's valence edge passes over one filled level for every 20 anions, which in oxides usually puts it 0.2 to 0.7 eV under the highest, and with nitrogen can put it further. Its conduction edge passes over up to as many empty levels that are spread over fewer than ten atoms.", "run_times": ["r²SCAN and HSE06 on the channel's crystal in our DFT code (8 atoms): 26 s on 16 vCPUs (Intel Xeon).", "melt, quench and vibrations of the glass with PET-MAD, 6 runs (117 atoms): 1,820 to 1,961 s each on 4 vCPUs (AMD EPYC).", "r²SCAN relaxation of the glass in our DFT code, 6 runs (117 atoms): 81 to 266 s each on 16 vCPUs (AMD EPYC).", "levels of the glass in our DFT code, once with HSE06 and twice with dielectric-dependent PBE0, 6 runs (117 atoms): 115 to 319 s each on 16 vCPUs (AMD EPYC).", "melt and quench of the insulator on the channel with PET-MAD, 10 runs (234 atoms): 831 to 1,575 s each on 16 vCPUs (AMD EPYC, Intel Xeon).", "r²SCAN relaxation of the stack in our DFT code, 10 runs (234 atoms): 92 to 159 s each on 16 vCPUs (AMD EPYC, Intel Xeon)."]}